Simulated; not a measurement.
{"formula": "C18H14AuCl2PS", "space_group": "P-1", "property": "relaxed structure and formation energy", "method": {"name": "r²SCAN+rVV10", "program": "dft", "known_error": "On molecular and organic crystals with hydrogen in our tests, none with a Hubbard U, it put 14 formation energies 0.1 eV per atom below their measured enthalpies, and made volumes 5% too small, on average. Its competing phases and elements may have used any of our builds. Put on one zero, their energies agreed within 0.13 meV per atom in nine of ten, but about one magnetic run in fifty ended in another state."}, "notes": ["The values with spin–orbit coupling rest on a further run, with no atom moved. All the others leave it out.", "The hull is built from a list of measured and predicted phases of these elements, in the same method. Most of those were relaxed by a learned potential and then loosely by DFT, which in a few left the potential's cell as it was.", "In our tests the cohesive energies of 22 transition metals missed by 0.4 eV per atom on average, and a compound carries its elements' errors in proportion.", "The formation energy leaves out zero-point energy, which matters with so much hydrogen.", "The cohesive energy is relative to free atoms, and not to free molecules.", "An organic compound can lie far above the hull and still keep, since its bonds change only over high barriers.", "The groups are judged by their atoms' distances, and leave out bonds to metals.", "A label such as C1 counts that element's sites, in the structure's order.", "Our list of phases has no other structure of this formula, so none was compared.", "In a crystal of molecules, the gap in r²SCAN+rVV10 was typically 35 to 45% narrower than by G₀W₀ in our tests."], "structure": {"cell": {"a": 7.953, "b": 9.09, "c": 12.416, "alpha": 98.8, "beta": 102.9, "gamma": 89.2}, "sites": [["Au", "2i", 0.1464, 0.1403, 0.1863], ["C", "2i", 0.1125, 0.3384, 0.6122], ["C", "2i", 0.1202, 0.2735, 0.7081], ["C", "2i", 0.119, 0.8087, 0.1605], ["C", "2i", 0.131, 0.6602, 0.1136], ["C", "2i", 0.1684, 0.9264, 0.1118], ["C", "2i", 0.1917, 0.628, 0.0164], ["C", "2i", 0.2115, 0.8639, 0.4072], ["C", "2i", 0.2303, 0.8916, 0.015], ["C", "2i", 0.2352, 0.9879, 0.4907], ["C", "2i", 0.2394, 0.441, 0.6107], ["C", "2i", 0.2407, 0.7432, 0.9675], ["C", "2i", 0.2563, 0.3098, 0.8018], ["C", "2i", 0.3157, 0.7395, 0.4198], ["C", "2i", 0.3599, 0.9863, 0.5886], ["C", "2i", 0.3732, 0.4788, 0.7041], ["C", "2i", 0.3819, 0.4127, 0.7993], ["C", "2i", 0.4392, 0.7389, 0.5182], ["C", "2i", 0.4592, 0.8611, 0.6028], ["P", "2i", 0.0406, 0.858, 0.2846], ["H", "2i", 0.0079, 0.3106, 0.5392], ["H", "2i", 0.0934, 0.5708, 0.1527], ["H", "2i", 0.157, 0.0851, 0.4782], ["H", "2i", 0.2001, 0.513, 0.9794], ["H", "2i", 0.2317, 0.4914, 0.5362], ["H", "2i", 0.263, 0.2585, 0.8761], ["H", "2i", 0.2701, 0.979, 0.9753], ["H", "2i", 0.2874, 0.7188, 0.8911], ["H", "2i", 0.299, 0.6436, 0.3542], ["H", "2i", 0.3796, 0.083, 0.6534], ["H", "2i", 0.4719, 0.56, 0.7042], ["H", "2i", 0.487, 0.4423, 0.8716], ["H", "2i", 0.4461, 0.1414, 0.3199], ["H", "2i", 0.5218, 0.644, 0.5294], ["S", "2i", 0.0603, 0.9363, 0.7278], ["Cl", "2i", 0.1281, 0.3801, 0.2919], ["Cl", "2i", 0.342, 0.2354, 0.0989]], "relaxed_in": "r²SCAN+rVV10", "before_relaxation": {"source": "a measured one from the Crystallography Open Database", "space_group": "P-1", "cell": {"a": 8.188, "b": 9.144, "c": 12.401, "alpha": 98.7, "beta": 102.79, "gamma": 90.48}, "sites": [["Au", "2i", 0.151, 0.1441, 0.1875], ["C", "2i", 0.1092, 0.3378, 0.614], ["C", "2i", 0.1147, 0.2718, 0.7097], ["C", "2i", 0.1231, 0.8121, 0.1595], ["C", "2i", 0.1343, 0.6646, 0.1131], ["C", "2i", 0.1712, 0.9317, 0.1132], ["C", "2i", 0.1941, 0.6355, 0.0148], ["C", "2i", 0.2128, 0.865, 0.4077], ["C", "2i", 0.2317, 0.8989, 0.0145], ["C", "2i", 0.2361, 0.9864, 0.4921], ["C", "2i", 0.2377, 0.4375, 0.6133], ["C", "2i", 0.2419, 0.7517, 0.9675], ["C", "2i", 0.2482, 0.3034, 0.8028], ["C", "2i", 0.3137, 0.7423, 0.4186], ["C", "2i", 0.3582, 0.9846, 0.5906], ["C", "2i", 0.3699, 0.4703, 0.706], ["C", "2i", 0.3752, 0.4037, 0.8005], ["C", "2i", 0.4337, 0.7417, 0.5181], ["C", "2i", 0.4536, 0.8629, 0.6024], ["P", "2i", 0.0466, 0.8597, 0.2846], ["H", "2i", 0.0207, 0.315, 0.5518], ["H", "2i", 0.1029, 0.5877, 0.1466], ["H", "2i", 0.171, 0.0684, 0.4833], ["H", "2i", 0.2016, 0.5383, 0.9816], ["H", "2i", 0.235, 0.4824, 0.5506], ["H", "2i", 0.2521, 0.258, 0.8655], ["H", "2i", 0.2646, 0.9751, 0.981], ["H", "2i", 0.282, 0.7312, 0.9025], ["H", "2i", 0.3009, 0.6628, 0.3605], ["H", "2i", 0.3747, 0.0655, 0.6477], ["H", "2i", 0.4556, 0.5372, 0.7051], ["H", "2i", 0.4643, 0.4264, 0.8623], ["H", "2i", 0.4667, 0.1382, 0.3315], ["H", "2i", 0.4998, 0.6604, 0.5276], ["S", "2i", 0.0475, 0.9368, 0.7262], ["Cl", "2i", 0.1306, 0.3804, 0.2903], ["Cl", "2i", 0.3408, 0.2398, 0.101]]}}, "values": {"formation_energy_eV_per_atom": -0.034, "energy_above_hull_meV_per_atom": 168, "cohesive_energy_eV_per_atom": 5.02, "band_gap_eV": 2.69, "gap_is_direct": false, "least_direct_gap_eV": 2.71, "density_g_per_cm3": 2.16, "volume_Å3_per_atom": 11.68, "magnetic_order": "none", "formation_energy_with_spin_orbit_eV_per_atom": -0.035, "band_gap_with_spin_orbit_eV": 2.71, "least_direct_gap_with_spin_orbit_eV": 2.72, "covalent_groups_of_non_metals_per_formula_unit": {"C18H14PS": 1}, "dimensions_of_bonding": 0, "is_polar": false, "nearest_neighbours_Å": {"C–H": 1.08, "C–C": 1.39, "C–P": 1.78, "Au–C": 2.04, "P–S": 2.04, "Au–Cl": 2.33}, "neighbours": {"Au": "1 C at 2.04 Å, 1 S at 2.32 Å and 2 Cl at 2.33 and 2.39 Å [AuCSCl₂ square, angles 86 to 93°]", "C1, C4, C6, C8, C9, C10, C11, C12, C13, C14, C15, C16, C17 and C18": "1 H at 1.08 to 1.09 Å and 2 C at 1.39 to 1.40 Å (C–C–C 119 to 121°)", "C2, C3 and C7": "2 C at 1.39 to 1.41 Å (120 to 121° apart) and 1 P at 1.78 to 1.79 Å", "C5": "2 C at 1.39 and 1.41 Å (118° apart) and 1 Au at 2.04 Å", "P": "3 C (1 at 1.78 and 2 at 1.79 Å) and 1 S at 2.04 Å", "H1, H2, H3, H4, H5, H6, H7, H8, H9, H10, H11, H12, H13 and H14": "1 C at 1.08 to 1.09 Å", "S": "1 P at 2.04 Å and 1 Au at 2.32 Å (P–S–Au 94°)", "Cl1 and Cl2": "1 Au at 2.33 to 2.39 Å"}, "lowest_mixture_of_other_formulas": [{"formula": "C4H12PCl", "space_group": "P6_3mc", "share_of_atoms": 0.486, "formation_energy_eV_per_atom": -0.318, "structure_is_by_analogy": true}, {"formula": "C", "share_of_atoms": 0.372}, {"formula": "AuS", "space_group": "C2/m", "share_of_atoms": 0.054, "formation_energy_eV_per_atom": -0.089, "structure_is_from": "our own calculations"}, {"formula": "HCl", "space_group": "Cmc2_1", "share_of_atoms": 0.054, "formation_energy_eV_per_atom": -0.632, "structure_is_from": "the Materials Project"}, {"formula": "CH4", "space_group": "I-43m", "share_of_atoms": 0.034, "formation_energy_eV_per_atom": -0.258, "structure_is_from": "the Materials Project"}], "energy_above_that_mixture_meV_per_atom": 168}, "measured": ["Measured at 89 K: a = 8.188 Å, b = 9.144 Å, c = 12.401 Å, α = 98.70°, β = 102.79° and γ = 90.48° (Kilpin et al., Dalton transactions, 2010; COD 7024420). The relaxed volume is 3.3% smaller. In the measured cell, the relaxed fractional coordinates put every atom but H within 0.11 Å of its measured place, and every H within 0.25 Å. A measured place of H is often rough, above all where it was found with X-rays, which hardly see H and put it too near the atom that it is bonded to."], "notes_on_the_results": {"notes": ["DFT reaches this structure both by itself and after a learned potential has taken the relaxation's first steps. No distortion of lower symmetry was looked for, except any that an order of spins or orbitals brings, so the crystal may be unstable against one.", "Through its 1 C, 1 S and 2 Cl, Au shares a corner with 1 P. Through its 3 C and 1 S, P shares a corner with 1 Au.", "The strongest bonds, judged by their lengths, form separate AuC₁₈PH₁₄SCl₂ groups, and the shortest contact between those is H–H at 2.46 Å. Between atoms other than H it is C–S at 3.31 Å.", "The formation energy is relative to fcc Au, graphite, black P (measured enthalpies usually start from red P or else from white P, which lies higher), H₂ molecules, orthorhombic S₈ and Cl₂ molecules.", "No moments survive from a start with parallel spins.", "The band gap is indirect, from Γ to a point near k = (0.25, 0.11, 0.33). The least direct gap lies at a point near k = (0.15, 0.01, 0.23). Here k is in the reciprocal axes of the conventional cell."]}, "run_times": {"relaxation_and_ground_state": ["The learned potential PET-MAD, first guess at the structure, which DFT may not use (74 atoms): 67 s on 4 vCPUs (AMD EPYC).", "r²SCAN+rVV10 single point, 3 runs (74 atoms, 12 k-points): from 9 s to 35 s (spin-polarised) on 16 vCPUs, summing to 67 s.", "r²SCAN+rVV10 relaxation, 4 runs (74 atoms): from 17 s (12 k-points, 2 steps) to 36 s (12 k-points, 10 steps) on 16 vCPUs, summing to 1.9 min.", "r²SCAN+rVV10 single point with band energies, 3 runs (74 atoms, 12 k-points): from 11 s (bands at 15 k-points) to 58 s (bands at 83 k-points) on 16 vCPUs, summing to 87 s.", "r²SCAN+rVV10+SOC single point with band energies (74 atoms, 12 k-points, bands at 13 k-points): 27 s on 16 vCPUs (AMD EPYC).", "Together these used 83 vCPU-minutes."]}}